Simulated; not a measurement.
{"formula": "Co3RhTe8", "space_group": "C2/m", "property": "plasma frequency and Fermi velocity", "method": {"name": "r²SCAN+rVV10", "program": "The DFT code and BoltzTraP2 26.3.1", "known_error": "In our tests on 28 metals, its plasma frequencies missed the measured ones by 13% in the median and were mostly too high, most of all in the magnets Fe and FeSn, at 1.7 and 2.6 times the measured."}, "notes": ["BoltzTraP2 interpolated the bands from 1539 irreducible k-points. The sums over the Fermi surface are at 300 K, without spin–orbit coupling. The plasma frequency is Drude's, unscreened. All electrons are taken to have one mean free path λ, which isn't calculated. Correlations that make electrons heavier are left out."], "structure": {"cell": {"a": 11.036, "b": 7.579, "c": 8.584, "beta": 130.04}, "sites": [["Co", "2a", 0, 0, 0], ["Co", "4f", 0.25, 0.25, 0.5], ["Rh", "2b", 0, 0.5, 0], ["Te", "4i", 0.0482, 0, 0.3327], ["Te", "4i", 0.4495, 0, 0.6566], ["Te", "8j", 0.2083, 0.2422, 0.1724]], "relaxed_in": "r²SCAN+rVV10", "starting_structure": "a calculated one from the Alexandria database"}, "values": {"plasma_frequency_eV": 4.04, "rms_fermi_velocity_1e5_m_per_s": 5.75, "resistivity_times_mean_free_path_1e-16_ohm_m2": 18.5, "lowest_plasma_frequency_eV": 3.05, "highest_plasma_frequency_eV": 4.6, "resistivity_times_mean_free_path_along_best_axis_1e-16_ohm_m2": 14.5, "resistivity_times_mean_free_path_along_worst_axis_1e-16_ohm_m2": 30.5}, "ground_state": {"method": "r²SCAN+rVV10", "program": "dft", "energy_above_hull_meV_per_atom": 29, "magnetic_order": "none"}, "notes_on_the_results": {"notes": ["The plasma frequency is 4.60 eV at 9° from the normal to the ab plane, 4.31 along b and 3.05 at 9° from a, with a root mean square of 4.04. On their own k-mesh, these sums have 0.43 states per eV and atom at the Fermi level.", "The resistivity times λ is 14.5 × 10⁻¹⁶ Ω m² at 9° from the normal to the ab plane, 16.7 along b and 30.5 at 9° from a, with a harmonic mean of 18.5."]}, "run_times": {"this_property": ["r²SCAN+rVV10 single point with band energies, 8 runs (12 atoms, 180 k-points): from 15 s (bands at 76 k-points) to 39 s (bands at 769 k-points) on 16 vCPUs (AMD EPYC), summing to 4.1 min.", "BoltzTraP2, band interpolation and Boltzmann transport, 4 runs (12 atoms): from 7 s (6 bands, 76 irreducible k-points) to 21 s (7 bands, 1,539 irreducible k-points) on 4 vCPUs (AMD EPYC), summing to 49 s.", "Together these used 69 vCPU-minutes."]}}